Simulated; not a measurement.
{"formula": "Sr3Ta2O8", "space_group": "C2/c", "property": "refractive index and optical absorption", "method": {"name": "r²SCAN by independent particles, moved to HSE06's gap, without excitons, local fields, phonons or spin–orbit coupling", "program": "dft", "known_error": "In our tests on 54 crystals with direct gaps over 1.2 eV, it missed the refractive index measured below the gap by 3% on average, while Abbe numbers were about a quarter too high, and absorption near the edge was often only half the measured."}, "notes": ["The onsets share the error of HSE06's gap. In our tests on 35 oxides of early transition metals to which it gave over 4 eV, HSE06's gap was always wider than the measured one, mostly an edge of absorption, by 1.0 eV on average.", "Coordinates of k are in the reciprocal axes of the conventional cell.", "The remaining notes are on the crystal's structure and ground state.", "In a wide-gap oxide of Ti, V, Nb, Ta, Mo or W, the gap in r²SCAN is typically 0 to 15% below the measured edge of absorption, by our tests."], "caution": "The crystal's structure or ground state is in some doubt; see the notes after the results.", "structure": {"cell": {"a": 9.883, "b": 9.081, "c": 9.608, "beta": 112.71}, "sites": [["Sr", "4e", 0, 0.2392, 0.25], ["Sr", "8f", 0.1845, 0.0535, 0.0028], ["Ta", "8f", 0.0669, 0.3571, 0.6227], ["O", "8f", -0.0468, 0.4498, 0.0867], ["O", "8f", 0.0554, 0.1774, 0.521], ["O", "8f", 0.1199, 0.2914, 0.846], ["O", "8f", 0.231, 0.0882, 0.2969]], "relaxed_in": "r²SCAN", "starting_structure": "a calculated one from the Materials Project"}, "values": {"refractive_index_at_long_wavelengths": 1.88, "electronic_permittivity": 3.53, "refractive_index_at_589_nm": 1.91, "refractive_index_at_589_nm_by_polarisation": {"perpendicular to the ab plane": 1.88, "along b": 1.91, "along a": 1.93}, "birefringence_at_long_wavelengths": 0.04, "birefringence_at_589_nm": 0.043, "abbe_number": 42, "onset_of_direct_absorption_at_1_per_μm_eV": 5.81, "onset_above_band_gap_eV": 0.2, "onset_of_direct_absorption_at_10_per_μm_eV": 6.16, "direct_absorption_at_589_nm_per_μm": 0, "efficiency_of_an_ideal_solar_cell_0.5_μm_thick_by_direct_absorption_percent": 0.0}, "ground_state": {"method": "r²SCAN", "program": "dft", "energy_above_hull_meV_per_atom": 68, "magnetic_order": "none"}, "notes_on_the_results": {"notes": ["Every transition is moved up by 1.16 eV, which makes the least direct gap 5.62 eV, as in HSE06. That is also its band gap.", "The transition across r²SCAN's least direct gap, at a point near k = (0, 0.42, 0), is weak: its Kane energy 2|p|²/m is 0.03 eV, as a mean over polarisations. The first transition at that point whose mean Kane energy is 1 eV or more lies 1.48 eV higher.", "Some polarisation reaches 1 per μm at 5.77 eV, and at 5.87 eV all of them do, a spread of 0.10 eV. The first polarisation lies along a and the last along b, 90° apart.", "Up to 13 eV, the mean ε₂, smoothed by 0.1 eV, has peaks of 5.1 at 8.3 eV and 4.4 at 10.8 eV.", "The remaining notes are on the crystal's structure and ground state.", "The crystal's relaxation moved far from the starting structure."]}, "run_times": {"this_property": ["HSE06 single point with band energies (26 atoms, 12 k-points, bands at 4 k-points): 35 s on 16 vCPUs (Intel Xeon).", "r²SCAN single point with independent-particle optics, 2 runs (26 atoms, 45 k-points): 24 s (1 k-point for the optics, 97 empty bands) and 7.2 min (133 empty bands, k·p interpolation between the k-points) on 4 vCPUs (AMD EPYC 9R45).", "Together these used 40 vCPU-minutes."]}}